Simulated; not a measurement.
{"formula": "Sm3WO6(BO3)", "space_group": "P6_3", "property": "orbital make-up of the electronic states", "method": {"name": "r²SCAN, with Löwdin's projections of the states", "program": "our DFT code", "known_error": "In our tests on 61 crystals, our DFT code and VASP agreed within 0.05 eV on a centre and 1 point on a share nine times in ten, but another choice of orbitals often changes a share by 10 to 60% of itself, and typically moves a centre by 0.1 eV, or by 0.3 for an early metal's d and 0.7 for a metal's p."}, "notes": ["Our DFT code projects the states on free atoms' orbitals, made orthogonal by Löwdin's method, and our own script averages over energy, so counts and shares are approximate.", "A shell's centre is the mean energy of the middle 80% of its filled states, over all its element's atoms, and its marks are the means around their 10% and 90% points. Its count includes its share of the bonds, so a formally empty shell has one too.", "What a shell has below the lowest energy that is counted, as in the 2s bands of N, O and F, is left out, so its count can be short.", "Energies are from the valence-band top, and states are counted down to −12 eV. A shell may have gaps between its marks, so its centre is a mean and needn't be a level. Weight in a distant band can pull a mark far out, and the centre too.", "The shares of the highest filled and the lowest empty state are means over any states that are degenerate with them. Those within 0.3 eV can differ, since a flatter band nearby can outweigh that state.", "The rest of the states lies in shells that aren't named, such as most elements' outer s, or in no orbital, as between the atoms. Most metals' empty p shells aren't projected on, so their neighbours' counts and shares take in part of that weight.", "The d shell of Sm is wide enough to take in part of the neighbours' states, so its weight in the filled states can be too high.", "These states are calculated without spin–orbit coupling, which would split W 5d.", "The remaining notes are on the crystal's structure and ground state.", "Sm is calculated as trivalent, with its 4f electrons held in the core, so their moment and levels are left out. Its PAW file is pslibrary's, regenerated with an added f projector that was set by agreement with VASP.", "Sm's empty 4f level may really lie below the conduction band, and narrow the gap.", "The gap in r²SCAN is usually too narrow, unless a real 4f level lies inside it.", "The ground state's values with spin–orbit coupling are our DFT code's without it, plus the changes that VASP finds in r²SCAN, since our DFT code can't add it with our PAW files that hold 4f electrons in the core."], "structure": {"cell": {"a": 8.602, "c": 5.457}, "sites": [["Sm", "6c", 0.0838, 0.3584, 0], ["W", "2b", "1/3", "2/3", 0.4583], ["B", "2a", 0, 0, 0.3409], ["O", "6c", 0.048, 0.1778, 0.3496], ["O", "6c", 0.1366, 0.6204, 0.229], ["O", "6c", 0.1992, 0.73, 0.6631]], "relaxed_in": "r²SCAN", "starting_structure": "a calculated one from the Materials Project"}, "values": {"filled_shells": {"Sm 5d": {"electrons_per_atom": 1.1, "centre_eV": -2.59, "lower_mark_eV": -4.7, "upper_mark_eV": -0.7}, "W 5d": {"electrons_per_atom": 3.0, "centre_eV": -4.02, "lower_mark_eV": -4.6, "upper_mark_eV": -2.7}, "B 2p": {"electrons_per_atom": 1.0, "centre_eV": -4.21, "lower_mark_eV": -5.2, "upper_mark_eV": -2.4}, "O 2p": {"electrons_per_atom": 4.9, "centre_eV": -2.03, "lower_mark_eV": -4.5, "upper_mark_eV": -0.4}}, "shares_within_0.3_eV_of_the_valence_band_top_percent": {"O 2p": 94, "Sm 5d": 3, "the rest": 2}, "shares_within_0.3_eV_of_the_conduction_band_bottom_percent": {"W 5d": 63, "O 2p": 21, "Sm 5d": 9, "the rest": 7}, "shares_of_the_highest_filled_state_percent": {"O 2p": 96, "Sm 5d": 2, "the rest": 2}, "shares_of_the_lowest_empty_state_percent": {"W 5d": 64, "O 2p": 18, "Sm 5d": 9, "B 2p": 1, "the rest": 8}}, "ground_state": {"method": "r²SCAN", "program": "our DFT code", "energy_above_hull_meV_per_atom": 0, "magnetic_order_without_4f_moments": "none"}, "run_times": {"this_property": ["Our DFT code, r²SCAN single point with density of states (28 atoms, 80 k-points, 640-point k-mesh for the density of states): 73 s on 16 vCPUs (AMD EPYC)."]}}